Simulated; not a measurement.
{"formula": "KTl2GaI4", "space_group": "P2/m", "property": "relaxed structure and formation energy", "method": {"name": "r²SCAN+rVV10", "program": "our DFT code"}, "notes": ["A learned potential took the relaxation's first steps, and DFT finished it. No distortion of lower symmetry was looked for, except any that an order of spins or orbitals brings, so the crystal may be unstable against one.", "The values with spin–orbit coupling rest on a further run, with no atom moved. All the others leave it out. In our tests on six compounds, our DFT code and VASP differed by 0.01 eV per atom on average in the coupling's effect on the formation energy.", "The hull is built from a list of measured and predicted phases of these elements, in the same method. Most of those were relaxed by a learned potential and then loosely by DFT, which in a few left the potential's cell as it was.", "Without spin–orbit coupling, which lowers free atoms of Tl, Pb, Bi and Po, the cohesive energy is too high.", "A label such as Tl1 counts that element's sites, in the structure's order.", "The formation energy is relative to bcc K, hcp Tl, α-Ga and solid I₂.", "Our list of phases has no other structure of this formula, so none was compared.", "Without spin–orbit coupling, the gap in r²SCAN+rVV10 of a halide of Tl or Pb is typically about 10% too narrow.", "With spin–orbit coupling a gap in r²SCAN+rVV10 is usually too narrow, so it needn't be nearer the real one than the gap without."], "structure": {"cell": {"a": 8.396, "b": 4.831, "c": 8.44, "beta": 109.22}, "sites": [["K", "1a", 0, 0, 0], ["Tl", "1f", 0, 0.5, 0.5], ["Tl", "1g", 0.5, 0, 0.5], ["Ga", "1e", 0.5, 0.5, 0], ["I", "2m", 0.262, 0, 0.7638], ["I", "2n", 0.2551, 0.5, 0.2415]], "relaxed_in": "r²SCAN+rVV10", "before_relaxation": {"source": "a calculated one from the Alexandria database", "space_group": "P2/m", "cell": {"a": 8.577, "b": 4.949, "c": 8.589, "beta": 109.4}, "sites": [["K", "1a", 0, 0, 0], ["Tl", "1f", 0, 0.5, 0.5], ["Tl", "1g", 0.5, 0, 0.5], ["Ga", "1e", 0.5, 0.5, 0], ["I", "2m", 0.2625, 0, 0.7634], ["I", "2n", 0.2559, 0.5, 0.2425]]}}, "values": {"formation_energy_eV_per_atom": -0.832, "energy_above_hull_meV_per_atom": 66, "cohesive_energy_eV_per_atom": 2.64, "band_gap_eV": 2.19, "gap_is_direct": true, "least_direct_gap_eV": 2.19, "density_g_per_cm3": 5.27, "volume_Å3_per_atom": 40.41, "magnetic_order": "none", "formation_energy_with_spin_orbit_eV_per_atom": -0.783, "band_gap_with_spin_orbit_eV": 1.94, "least_direct_gap_with_spin_orbit_eV": 1.94, "dimensions_of_bonding": 3, "is_polar": false, "nearest_neighbours_Å": {"Ga–I": 3.34, "K–I": 3.42, "Tl–I": 3.45}, "neighbours": {"K": "6 I at 3.42 Å [KI₆ octahedron]", "Tl1": "6 I at 3.52 Å [TlI₆ octahedron, angles 87 to 93°]", "Tl2": "6 I at 3.45 Å [TlI₆ octahedron, angles 87 to 93°]", "Ga": "6 I at 3.34 Å [GaI₆ octahedron]", "I1": "2 Ga at 3.34 Å, 1 K at 3.42 Å and 3 Tl (1 at 3.45 and 2 at 3.52 Å)", "I2": "1 Ga at 3.34 Å, 2 K at 3.42 Å and 3 Tl (2 at 3.45 and 1 at 3.52 Å)"}, "lowest_mixture_of_other_formulas": [{"formula": "TlI", "space_group": "Cmcm", "share_of_atoms": 0.5, "formation_energy_eV_per_atom": -0.724, "structure_is_from": "the Materials Project"}, {"formula": "KGaI3", "space_group": "P2_1/c", "share_of_atoms": 0.312, "formation_energy_eV_per_atom": -1.038, "structure_is_from": "OQMD"}, {"formula": "KI", "space_group": "Fm-3m", "share_of_atoms": 0.125, "formation_energy_eV_per_atom": -1.693, "structure_is_from": "the Materials Project"}, {"formula": "Ga", "share_of_atoms": 0.062}], "energy_above_that_mixture_meV_per_atom": 66}, "notes_on_the_results": {"notes": ["Through its 6 I, Tl1 shares edges with 6 Tl and 2 Ga, and corners with 6 Ga. Through its 6 I, Tl2 shares edges with 6 Tl and 4 Ga. Through its 6 I, Ga shares edges with 6 Tl and 2 Ga, and corners with 6 Tl. That count leaves out K.", "No moments survive from a start with parallel spins.", "The band gap is direct, at the zone-boundary point k = (0.5, 0.5, −0.5). Here k is in the reciprocal axes of the conventional cell."], "on_the_method": {"known_error": "On compounds with a large volume per atom in our tests, it missed measured formation enthalpies by 0.06 eV per atom and volumes by 1.7% on average. Its competing phases and elements may have used any of our builds. Put on one zero, their energies agreed within 0.13 meV per atom in nine of ten, but about one magnetic run in fifty ended in another state."}}, "run_times": {"relaxation_and_ground_state": ["The learned potential PET-MAD, first guess at the structure, which DFT may not use (8 atoms): 12 s on 4 vCPUs (AMD EPYC).", "Our DFT code, r²SCAN+rVV10 single point, 2 runs (8 atoms): 8 s (16 k-points) and 22 s (32 k-points, spin-polarised) on 4 vCPUs (Intel Xeon).", "Our DFT code, r²SCAN+rVV10 relaxation, 2 runs (8 atoms): 9 s (32 k-points, 6 steps) and 18 s (120 k-points, 5 steps) on 16 vCPUs (Intel Xeon).", "Our DFT code, r²SCAN+rVV10 single point with band energies (8 atoms, 32 k-points, bands at 88 k-points): 7 s on 16 vCPUs (Intel Xeon).", "Our DFT code, r²SCAN+rVV10 single point with band energies (8 atoms, 32 k-points, bands at 33 k-points): 25 s on 4 vCPUs (Intel Xeon).", "Our DFT code, r²SCAN+rVV10+SOC single point with band energies, 2 runs (8 atoms, 16 k-points): 15 s (with a search for the band edges over many further k-points) and 16 s (bands at 10 k-points) on 16 vCPUs (Intel Xeon).", "Together these used 22 vCPU-minutes."]}}